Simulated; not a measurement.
{"material": "amorphous W₅₇B₃₁Nb₁₂", "nominal_atomic_percent": {"B": 31.0, "Nb": 12.0, "W": 57.0}, "how_its_cells_were_made": "The learned potential PET-MAD-S 1.6 cooled 6 melts of about 100 atoms (starting temperature 4500 K) at 120 K/ps, with its pressure corrected to DFT's, to 45% of their starting temperature, and then to 300 K in a few ps. VASP, in r²SCAN at one k-point, without spin, then relaxed each glass's atoms and volume at 0 K. So fast a quench leaves more disorder than a real glass has, and the composition may really crystallise or unmix.", "cell": "Number 6 of 6. One cell's values scatter about the glass's.", "atoms_in_the_cell": {"B": 32, "Nb": 12, "W": 58}, "structure": {"method": "A learned potential's quench, relaxed in r²SCAN by VASP.", "cubic_cell_side_angstrom": 11.073, "positions_angstrom": {"B": [[4.0, 2.47, 1.99], [2.95, 5.68, 4.14], [2.19, 10.53, 9.86], [2.0, 2.12, 5.42], [5.9, 0.7, 9.85], [4.06, 7.46, 7.29], [0.4, 10.71, 3.0], [4.55, 5.61, 3.36], [5.86, 0.08, 5.54], [8.48, 1.17, 0.23], [8.21, 9.3, 8.1], [3.47, 9.06, 4.72], [8.3, 3.2, 5.55], [2.14, 2.69, 8.87], [10.6, 6.47, 10.44], [5.7, 3.29, 8.16], [5.24, 8.64, 10.35], [9.88, 0.56, 3.45], [1.18, 7.86, 6.5], [6.99, 5.41, 0.98], [0.53, 3.74, 2.96], [9.6, 3.4, 8.46], [4.53, 0.82, 7.22], [0.69, 10.56, 8.94], [4.26, 3.2, 0.38], [11.07, 0.55, 7.74], [2.85, 8.1, 6.13], [2.01, 6.22, 9.0], [10.06, 7.38, 3.21], [7.66, 5.06, 2.6], [7.01, 6.1, 8.81], [6.79, 6.39, 6.47]], "Nb": [[2.79, 4.5, 2.0], [9.2, 6.36, 1.29], [4.94, 7.07, 5.24], [7.22, 10.16, 10.55], [0.06, 4.48, 0.76], [8.11, 7.11, 4.48], [1.95, 1.83, 3.02], [10.39, 9.42, 7.05], [6.83, 0.07, 7.76], [4.13, 3.48, 4.39], [2.18, 8.63, 8.37], [3.29, 7.6, 2.75]], "W": [[2.99, 8.9, 0.2], [0.04, 6.89, 8.25], [6.09, 2.29, 6.1], [4.42, 10.31, 9.23], [4.57, 6.16, 0.82], [3.51, 2.99, 6.99], [10.76, 6.79, 5.37], [6.6, 4.85, 4.72], [8.94, 5.12, 9.7], [0.24, 8.84, 10.36], [1.18, 0.12, 0.71], [0.92, 6.19, 3.01], [7.65, 0.19, 2.33], [6.2, 8.1, 8.15], [7.36, 9.24, 5.95], [1.93, 2.51, 0.04], [9.52, 10.87, 9.41], [8.29, 3.55, 0.86], [10.04, 4.63, 6.58], [6.16, 1.8, 0.72], [0.59, 4.48, 9.11], [4.31, 2.06, 9.39], [10.3, 2.2, 10.21], [7.54, 2.23, 9.41], [8.68, 7.02, 7.3], [1.37, 4.29, 4.97], [9.67, 4.78, 3.56], [8.94, 8.0, 9.77], [3.77, 0.6, 0.63], [3.11, 4.55, 10.01], [5.05, 5.28, 7.4], [6.26, 6.9, 2.6], [7.59, 4.29, 7.46], [5.24, 1.04, 3.26], [3.49, 0.45, 5.2], [9.8, 10.62, 1.16], [2.81, 10.31, 2.82], [0.62, 2.66, 7.2], [8.18, 8.68, 1.9], [5.99, 4.44, 10.17], [10.3, 2.14, 1.88], [2.4, 5.89, 6.84], [9.18, 1.66, 7.17], [5.37, 9.36, 1.37], [10.35, 2.49, 4.59], [7.6, 2.72, 3.37], [5.68, 4.02, 2.12], [2.28, 0.55, 7.75], [1.65, 6.65, 0.16], [1.23, 8.94, 4.56], [9.6, 9.5, 3.98], [8.07, 0.59, 5.0], [0.42, 0.31, 5.31], [4.12, 6.9, 9.38], [4.52, 9.63, 6.7], [0.5, 8.64, 1.98], [5.53, 9.49, 3.97], [6.75, 7.2, 10.84]]}}, "density": {"method": "The volume that VASP's r²SCAN gave after the learned potential's quench.", "known_error": "Against 31 measured amorphous metals it was 3% high on average, and its root-mean-square error in a change was 9%.", "g_per_cm3": 14.8}, "resistivity": {"method": "Calculated by the Kubo–Greenwood formula, in r²SCAN without spin, by our plane-wave PAW DFT code, at 500 eV on a shifted 3×3×3 mesh. The formula's delta function is broadened to a half-width of 0.1 eV at 1/e of its height. The conductivity is averaged over the axes. The structure is VASP's relaxed one, with no thermal motion, so the temperature enters only by the Fermi function. Spin–orbit coupling, localisation beyond the cell, and a real sample's impurities, voids and surfaces are left out.", "known_error": "It narrowly missed our bar on 93 measured amorphous metals with under 40% of Mn, Fe and Co. It was about 10% low on average, and the root-mean-square error of the logarithm was 26% (32% among films), against 53% for one constant. By a split made afterwards, the 71 that are based on transition metals give 21% against 28%, with 83% of clearly different pairs in the right order, where our bar is 85%. All ten that measure over 300 µΩ cm came out at 0.4 to 0.7 of that. Only one of the 93 held nitrogen, and none was a boride or phosphide of an early transition metal.", "at_300_k_microohm_cm": 166.0, "at_other_broadenings_microohm_cm": {"0.05 eV": 175.0, "0.2 eV": 163.0, "0.4 eV": 156.0}, "notes_on_the_results": {"cautions": ["Among the checked alloys that were calculated at 100 to 200 µΩ cm, one constant did as well as this method (22%), so a small difference from another such alloy may not be real."]}}, "density_of_states": {"method": "Our sums over the same levels, in r²SCAN without spin, by our plane-wave PAW DFT code, each broadened by exp(−x²/s²) with s = 0.15 eV, and counting both spins.", "known_error": "It wasn't checked against measurements. A measured Sommerfeld coefficient is larger than the bare one, by the electrons' coupling to vibrations and spins.", "at_the_fermi_level_per_ev_and_atom": 0.45}, "run_times": ["r²SCAN ground state and Kubo–Greenwood sums in our DFT code (102 atoms): 157 s on 16 vCPUs (AMD EPYC)."]}